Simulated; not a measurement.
{"formula": "Co2SiO4", "space_group": "Pnma", "property": "sound speeds, the Debye temperature, and rough estimates of the thermal conductivity", "method": {"name": "Christoffel's equation for sound, starting from the crystal as relaxed in rVV10", "program": "VASP 6.6.1", "in_general": "The elastic constants, from strained cells in the ground state's own method, give the speeds and the Debye temperature. Cahill's model gives the conductivity of a glass, and Slack's formula a rough one for the crystal, with no scattering calculated and the anharmonicity guessed from Poisson's ratio. In our test on 51 measured crystals, with r²SCAN's elastic constants, Slack's was typically off by a factor of 2.6, either way. The ground state's own program gives the stresses. Our own scripts fit the elastic constants to them, and apply the published formulas."}, "caution": "Some of these results are doubtful; see the notes after them.", "values": {"longitudinal_sound_speed_of_a_polycrystal_in_km/s": null, "shear_sound_speed_of_a_polycrystal_in_km/s": null, "Debye_mean_of_the_sound_speeds_in_km/s": null, "highest_sound_speed_in_any_direction_in_km/s": null, "lowest_sound_speed_in_any_direction_in_km/s": null, "acoustic_impedance_of_a_polycrystal_in_MRayl": null, "Debye_temperature_from_the_elastic_constants_in_K": null, "least_lattice_thermal_conductivity_at_300_K_by_Cahill's_model_in_W/(m_K)": null, "lattice_thermal_conductivity_at_300_K_by_Slack's_formula_in_W/(m_K)": null}, "structure": {"cell": {"a": 10.347, "b": 5.995, "c": 4.854}, "sites": [["Co", "4a", 0, 0, 0], ["Co", "4c", 0.2211, 0.25, 0.4917], ["Si", "4c", 0.4034, 0.25, 0.9304], ["O", "4c", 0.0512, 0.25, 0.7134], ["O", "4c", 0.4074, 0.25, 0.2677], ["O", "8d", 0.1662, 0.531, 0.2811]], "relaxed_in": "rVV10", "starting_structure": "a measured one from the Crystallography Open Database"}, "notes_on_the_results": {"notes": ["Sound, from the elastic constants by VASP's rVV10: not settled, since a strained cell's calculation failed."]}, "run_times": {"this_calculation": ["The learned potential PET-OMat, finite-difference Hessian to precondition DFT's relaxation, 3 runs (28 atoms): 12 to 13 s each on 4 vCPUs (Intel Xeon), summing to 38 s.", "VASP, rVV10 relaxation in a fixed cell for the elastic constants, unfinished (28 atoms, 720 k-points, spin-polarised): 5.0 h on 32 vCPUs (Intel Xeon).", "Together these used 160 vCPU-hours."]}}